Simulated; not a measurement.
{"material": "amorphous In₇₆Zn₂₄ oxide", "nominal_atomic_percent": {"In": 31.93, "O": 57.98, "Zn": 10.08}, "how_its_cells_were_made": "The learned potential PET-MAD-S 1.6 cooled 6 melts of about 100 atoms (starting temperature 3200 to 3700 K) at 70 to 80 K/ps, with its pressure corrected to DFT's, to 45% of their starting temperature, and then to 300 K in a few ps. VASP, in r²SCAN+rVV10 without spin, then relaxed each glass's atoms and volume at 0 K. Springs kept the hot anions from pairing. So fast a quench leaves more disorder than a real glass has, and the composition may really crystallise or unmix.", "cell": "Number 2 of 6. One cell's values scatter about the glass's.", "atoms_in_the_cell": {"In": 32, "O": 58, "Zn": 10}, "structure": {"method": "A learned potential's quench, last relaxed in r²SCAN+rVV10 by our DFT code.", "cubic_cell_side_angstrom": 10.955, "positions_angstrom": {"In": [[10.72, 8.54, 2.73], [4.23, 0.79, 3.63], [6.55, 0.08, 9.66], [3.54, 9.47, 9.11], [6.44, 7.76, 9.02], [0.69, 8.81, 6.47], [1.33, 3.39, 7.33], [9.44, 3.51, 5.55], [6.07, 3.81, 9.33], [3.53, 6.98, 7.15], [8.75, 5.94, 3.23], [0.12, 0.75, 3.3], [2.83, 5.08, 10.54], [6.06, 5.81, 0.87], [8.02, 8.5, 0.89], [6.5, 3.33, 3.69], [10.05, 0.61, 6.22], [8.68, 3.19, 1.21], [6.41, 1.81, 6.81], [5.76, 7.14, 3.89], [4.06, 4.12, 6.06], [6.82, 5.67, 6.67], [4.29, 8.43, 1.12], [1.16, 5.97, 5.04], [0.75, 8.21, 10.15], [2.54, 3.32, 3.0], [2.86, 8.99, 4.01], [9.59, 5.94, 10.44], [8.45, 8.41, 5.42], [0.56, 2.78, 10.8], [7.54, 0.09, 3.29], [3.57, 1.99, 9.58]], "O": [[5.08, 1.02, 10.74], [4.81, 8.48, 7.66], [4.24, 6.49, 0.15], [0.38, 10.29, 1.74], [6.91, 3.95, 0.32], [8.63, 3.87, 3.71], [7.2, 2.0, 2.17], [1.95, 8.26, 8.28], [10.16, 7.21, 8.87], [8.18, 10.5, 1.36], [3.02, 0.36, 8.39], [4.37, 3.66, 10.69], [8.76, 8.07, 3.14], [9.52, 5.13, 1.46], [9.74, 3.79, 10.16], [1.04, 6.17, 10.75], [2.67, 5.15, 7.28], [7.59, 6.72, 10.61], [10.39, 7.26, 5.79], [6.41, 5.31, 2.85], [2.17, 1.3, 3.01], [6.12, 3.69, 5.72], [2.74, 2.46, 6.04], [9.34, 10.79, 4.23], [0.22, 6.47, 3.23], [2.72, 4.75, 4.39], [2.29, 7.65, 5.6], [4.82, 2.84, 7.92], [8.47, 1.92, 6.5], [4.57, 2.74, 2.79], [1.68, 4.02, 1.26], [1.95, 3.52, 9.35], [6.1, 10.9, 7.59], [9.52, 9.62, 6.79], [6.14, 1.15, 4.55], [2.51, 9.1, 0.03], [5.77, 5.72, 8.53], [10.1, 7.9, 0.69], [3.85, 7.5, 3.04], [0.87, 9.53, 4.25], [10.24, 1.79, 1.28], [6.24, 7.83, 1.81], [6.55, 9.14, 4.66], [8.56, 4.58, 7.33], [10.89, 2.09, 4.9], [10.83, 2.0, 8.09], [0.07, 4.68, 6.28], [5.27, 9.14, 10.25], [1.83, 1.13, 10.66], [3.82, 10.43, 5.27], [10.66, 10.1, 9.72], [7.65, 6.47, 4.91], [7.33, 2.08, 9.04], [7.81, 9.39, 9.77], [4.95, 6.19, 5.72], [3.74, 10.19, 2.31], [7.73, 7.54, 7.36], [0.99, 10.81, 6.82]], "Zn": [[9.06, 2.85, 8.49], [9.25, 9.01, 8.59], [0.93, 0.38, 8.82], [2.22, 10.83, 1.13], [5.55, 2.45, 1.0], [9.94, 10.85, 0.46], [9.74, 6.16, 7.28], [2.75, 0.6, 6.45], [5.51, 9.71, 6.21], [0.57, 5.59, 1.61]]}}, "density": {"method": "The volume that VASP's r²SCAN+rVV10 gave after the learned potential's quench.", "known_error": "It was 4% from the measured density (root mean square) in 45 oxide glasses and dense films.", "g_per_cm3": 6.64}, "thermal_conductivity": {"method": "Calculated by the harmonic theory of Allen and Feldman, in r²SCAN+rVV10 without spin, by our plane-wave PAW DFT code. That relaxed the cell's atoms again at its volume, to 0.003 eV/Å, and found its force constants by perturbation theory, at 500 eV and Γ. They were interpolated to 4×4×4 wavevectors, with the long-ranged forces of the Born charges. A mode's diffusivity sums its couplings to the others by the heat flux, and we gave that sum's delta function a Gaussian's standard deviation of 0.96 meV, which is four spacings of the lower half of the modes. The modes have Bose–Einstein statistics, and the structure is frozen at every temperature. Anharmonicity, the long free paths of sound waves, any electrons' heat and a film's interfaces are left out.", "known_error": "It usually reads low, and it failed its check on films. For about 55 bulk oxide glasses at room temperature, it gave a median 0.8 of the measured value, and 0.65 to 1.1 for eight in ten. About a quarter of those were measured as diffusivities, which we multiplied by our own heat capacities. For 19 oxide and nitride films the median was 0.8 too, but that range was 0.5 to 1.6, and it predicted the changes between one laboratory's films no better than assuming none. In–Zn and In–Ga–Zn oxides read 0.45 to 0.75, and no oxide of Hf or Zr could be checked. Other temperatures are nearly unchecked, and the cold values can be much lower still, as Si₃N₄'s was at 100 K.", "at_300_k_w_per_m_k": 0.801, "along_x_y_and_z_at_300_k_w_per_m_k": [0.798, 0.812, 0.794], "by_temperature_w_per_m_k": {"100 K": 0.451, "150 K": 0.594, "200 K": 0.691, "250 K": 0.757, "300 K": 0.801, "400 K": 0.854, "500 K": 0.882, "600 K": 0.899}}, "dielectric_response": {"method": "Perturbation theory in r²SCAN+rVV10 by our DFT code, on a shifted 2×2×2 mesh, with the ions' part from the harmonic modes at Γ. One soft mode can dominate that part in a cell.", "known_error": "These weren't themselves checked against measurements. In 356 oxide cells both constants were a median 2% above those of a method in VASP, whose static constant erred by about 25% against measured oxides. That one was 1.6 to 1.8 times too high for five of nine films with much La or Zr, and only 0.4 to 0.6 of the four highest measured constants, those of Nb₂O₅, SrTa₂O₆, LaLuO₃ and a bismuth borate.", "electronic_dielectric_constant": 4.57, "static_dielectric_constant": 16.9, "mean_born_charges_e": {"In": 3.21, "O": -2.15, "Zn": 2.17}}, "run_times": ["r²SCAN+rVV10 relaxation, perturbation theory with a field and Allen–Feldman sums in our DFT code (100 atoms): 661 s on 16 vCPUs (AMD EPYC)."]}